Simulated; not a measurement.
{"formula": "PbY2O2", "space_group": "I4/mmm", "property": "plasma frequency and Fermi velocity", "method": {"name": "r²SCAN", "program": "The DFT code and BoltzTraP2 26.3.1", "known_error": "In our tests on 28 metals, its plasma frequencies missed the measured ones by 13% in the median and were mostly too high, most of all in the magnets Fe and FeSn, at 1.7 and 2.6 times the measured."}, "notes": ["BoltzTraP2 interpolated the bands from 1183 irreducible k-points. The sums over the Fermi surface are at 300 K, without spin–orbit coupling. The plasma frequency is Drude's, unscreened. All electrons are taken to have one mean free path λ, which isn't calculated. Correlations that make electrons heavier are left out."], "values": {"plasma_frequency_eV": 4.94, "rms_fermi_velocity_1e5_m_per_s": 9.28, "resistivity_times_mean_free_path_1e-16_ohm_m2": 21.8, "lowest_plasma_frequency_eV": 0.55, "highest_plasma_frequency_eV": 6.04, "resistivity_times_mean_free_path_along_best_axis_1e-16_ohm_m2": 14.7, "resistivity_times_mean_free_path_along_worst_axis_1e-16_ohm_m2": 640}, "structure": {"cell": {"a": 3.822, "c": 14.132}, "sites": [["Pb", "2a", 0, 0, 0], ["Y", "4e", 0, 0, 0.329], ["O", "4d", 0, 0.5, 0.25]], "relaxed_in": "r²SCAN", "starting_structure": "a calculated one, made by putting other elements into a structure from the Materials Project or the Crystallography Open Database and relaxing it with the learned potential PET-OMat"}, "ground_state": {"method": "r²SCAN", "program": "dft", "energy_above_hull_meV_per_atom": 0, "magnetic_order": "none"}, "notes_on_the_results": {"notes": ["The plasma frequency is 6.04 eV in the ab plane and 0.55 along c, with a root mean square of 4.94. On their own k-mesh, these sums have 0.22 states per eV and atom at the Fermi level.", "The resistivity times λ is 14.7 × 10⁻¹⁶ Ω m² in the ab plane and 640 along c, with a harmonic mean of 21.8."]}, "run_times": {"this_property": ["r²SCAN single point with band energies, 5 runs (5 atoms, 400 k-points): from 8 s (bands at 87 k-points) to 26 s (bands at 320 k-points) on 4 vCPUs (Intel Xeon), summing to 76 s.", "r²SCAN single point with band energies, 2 runs (5 atoms, 400 k-points): 15 s (bands at 1,183 k-points) and 21 s (bands at 525 k-points) on 16 vCPUs (Intel Xeon).", "BoltzTraP2, band interpolation and Boltzmann transport, 4 runs (5 atoms): from 6 s (2 bands, 87 irreducible k-points) to 17 s (3 bands, 1,183 irreducible k-points) on 4 vCPUs (AMD EPYC), summing to 41 s.", "Together these used 17 vCPU-minutes."]}}